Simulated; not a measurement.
{"step": "WCl5* + AlH2* → WCl4* + AlH2Cl*", "face": "W(110)", "about": "Part of a network of reactions for the thermal atomic layer deposition of W on itself. The slab was cut from the crystal at rev-vdW-DF2's lattice (a = 3.172 Å), and is 6.7 Å thick, with its lowest 50% of atoms held. In rev-vdW-DF2's tests of this slab with Cl, CO and an adatom, a finer k-mesh than the energies' moved an energy of adsorption by up to 0.04 eV (2.1%), a wider cell (where the site was the same) by 0.010 eV (0.5%), and more held layers by 0.02 eV (0.8%), where the percentages are of those energies' mean size.", "method": "Plane-wave PAW DFT in our DFT code. rev-vdW-DF2 made the structures and vibrations, from starts that learned potentials proposed, and r²SCAN+rVV10, optB88-vdW and RPBE are single points on those structures. optB88-vdW is close kin to rev-vdW-DF2, so their agreement shows little, and RPBE has no dispersion, so it binds large fragments too weakly. A star marks what is adsorbed. Each fragment is alone in its cell on a clean face, where a film that grows is crowded and rough. Energies are electronic, with no zero-point energy unless they say so. The slab is W64, with its lowest 32 atoms held, in a cell of 1.14 nm² by 25 Å, with a dipole correction. Its k-mesh is 3×3 for structures and 3×3 for energies, which are extrapolated from a Gaussian smearing of 0.2 eV. Each energy had a search for lower electronic states. rev-vdW-DF2's also tested for a magnet, and the other methods have spin only where it found one. Wavenumbers are with the slab held still, so by the reduced mass the stretch of a bond to one of its atoms is too low, by up to about half where that atom is much the lighter. Reactants and products are each at their lowest found, and apart, from runs that aren't among those timed here. For a metal complex that any cycle doses, a whole silane, H2, O2, O3 and N2O, that is only among the forms in which it lands from the gas. Atoms count as bonded within 1.22 times the sum of their covalent radii plus 0.1 Å, and hollows of different stacking aren't told apart.", "search": "The learned potential PET-MAD began 36 scans and 80 guesses with the bonds half made, and refined the lowest, which it also tried at 24 other places. Another learned potential climbed from 32 copies of the lowest tops. A second search began from a low pose of WCl5* that DFT had relaxed. DFT tried 1 of the lowest paths, and a lower one may exist. Moves between sites and conformers are taken to be faster than the step. One calculator jumped between all these structures, which is the likely cause of any warning on its trajectory's energy.", "known_errors": ["Against 15 barriers of small molecules on Ru, Rh, Ir and NiAl, derived from measurements (three are those of functionals that match molecular beams, one of them RPBE), the mean absolute error was 0.41 eV (46% of the mean size) in rev-vdW-DF2, 0.50 (55%) in r²SCAN+rVV10, 0.35 (39%) in optB88-vdW and 0.16 (18%) in RPBE. On average rev-vdW-DF2 put the 7 from the gas 0.56 eV (77%) too low, the 5 splittings on the surface 0.29 eV (31%) too low and the 3 recombinations 0.28 eV (22%) too high. In rev-vdW-DF2, 29 differences between them of over 0.2 eV (0.87 on average) were 58% off, and 86% had the right sign. So rev-vdW-DF2 missed our pass mark (0.2 eV and 25%, with differences under 50% off and 85% right in sign). RPBE met it. Trends between faces are barely tested. No measured case had a halogen, a precursor or a large ligand, or was on Mo or a silicide.", "In all 26 whole reactions that were checked against tabulated enthalpies (of metal halides, carbonyls and RuO₄), all four methods put the way from the gaseous precursor to the film too far uphill, by a mean 1.6 to 1.9 eV a molecule (47% to 57% of the mean size). Their spread doesn't show this error, and how it's shared among the steps is unknown.", "A random 162 steps were searched again on PET-MAD alone, about three times as hard and from another seed. In rev-vdW-DF2 its top was over 0.1 eV lower (about 14% of a typical barrier) in 24, and that much higher in 11. Only 10 of the lower ones were converged saddles that lead to the products, and those were at most 0.5 eV lower.", "As a test of the program alone, VASP made r²SCAN+rVV10 single points on the same structures for 1099 steps of smaller fragments without spin. Its barriers differed from our DFT code's by a mean 0.004 eV (0.6% of their mean size), and by at most 0.03."], "outcome": "On the lowest proposed path DFT couldn't converge this step's saddle, so the barrier is only an estimate, which may be too high or too low. The top is no stationary point: DFT relaxed it with its reacting coordinates held where PET-MAD's path was highest, and with springs on any other bond within the adsorbate that was about to part. ", "reaction_energy_eV": {"rev-vdW-DF2": -0.89, "r²SCAN+rVV10": -1.0, "optB88-vdW": -0.9, "RPBE": -1.07, "range": "0.18 eV, 19% of their mean size (0.11 eV without RPBE)", "signs": "agree"}, "in_rev-vdW-DF2": {"apart": {"WCl5*": "W to 4 W; Cl to 1 W (×2); Cl to 2 W (×2)", "AlH2*": "Al to 4 W; H to 1 W", "AlH2Cl*": "Al to 3 W; H to 1 W (×2)", "WCl4*": "W to 4 W; Cl to 1 W (×3); Cl to 2 W"}, "at_the_top": {"bonds_to_the_slab_Å": {"W1–W(s)": [2.57, 2.65, 2.71, 3.42], "Cl2–W(s)": [2.56, 2.67], "Cl3–W(s)": [2.65], "Cl4–W(s)": [2.53, 2.73], "Cl5–W(s)": [2.52, 2.56, 2.75], "Al7–W(s)": [2.69, 2.76, 2.84], "H9–W(s)": [1.84]}, "own_bonds_Å": {"W1–Cl2": 2.45, "W1–Cl4": 2.63, "W1–Cl5": 2.85, "W1–Cl6": 2.38, "Cl3–Al7": 2.42, "Al7–H8": 1.58, "Al7–H9": 1.79}, "bader_charge_e": -1.55, "bader_charges_e": {"W1": 0.92, "Cl2": -0.56, "Cl3": -0.68, "Cl4": -0.55, "Cl5": -0.56, "Cl6": -0.57, "Al7": 1.71, "H8": -0.67, "H9": -0.6}, "work_function_eV": {"clean": 5.02, "with_it": 5.49}, "d_band_centre_of_the_bonded_atoms_when_clean_eV": 0.0, "largest_move_of_a_slab_atom_Å": 0.1, "wavenumbers_cm-1": "98i 34i 11 58 71 80 105 110 111 129 136 152 161 166 197 227 232 234 246 277 319 406 450 527 1111 1516 1907", "structure_Å": "W1 0.00 0.00 2.03; Cl2 2.44 -0.06 2.21; Cl3 0.73 2.84 2.57; Cl4 -2.45 0.92 2.25; Cl5 -1.76 -2.24 2.00; Cl6 -0.15 -0.27 4.39; Al7 -0.91 4.58 2.21; H8 -0.91 5.06 3.72; H9 -2.46 3.75 1.85; W(s) 2.38 -1.52 0.10; W(s) 1.44 1.11 0.03; W(s) -0.37 -1.54 0.02; W(s) -1.30 1.13 0.01; W(s) 0.58 3.68 0.07; W(s) -4.04 1.11 0.05; W(s) -2.16 -4.10 0.01; W(s) -3.18 -1.51 0.01; W(s) -0.35 6.31 0.03; W(s) -2.23 3.72 0.03"}}, "run_times": ["a search for a fragment's poses with the learned potential PET-MAD (70 atoms): 899 s on 16 vCPUs (AMD EPYC).", "a search for a step's saddles with the learned potential PET-MAD, 2 runs (73 atoms): 2,343 to 2,604 s each on 16 vCPUs (AMD EPYC, Intel Xeon).", "rev-vdW-DF2 search for a saddle and its ends in our DFT code, with the learned potential PET-MAD choosing the steps (73 atoms): 2,769 s on 16 vCPUs (AMD EPYC).", "rev-vdW-DF2 relaxation of a slab in our DFT code (64 atoms): 78 s on 16 vCPUs (Intel Xeon).", "rev-vdW-DF2 single point on a slab in our DFT code, with a search for lower electronic states, 3 runs (64 to 73 atoms): 122 to 1,170 s each on 16 vCPUs (AMD EPYC, Intel Xeon).", "r²SCAN+rVV10 single point on a slab in our DFT code, with a search for lower electronic states, 2 runs (64 to 73 atoms): 151 to 280 s each on 16 vCPUs (AMD EPYC, Intel Xeon).", "optB88-vdW single point on a slab in our DFT code, with a search for lower electronic states, 2 runs (64 to 73 atoms): 45 to 85 s each on 16 vCPUs (AMD EPYC, Intel Xeon).", "RPBE single point on a slab in our DFT code, with a search for lower electronic states, 2 runs (64 to 73 atoms): 29 to 79 s each on 16 vCPUs (AMD EPYC, Intel Xeon).", "searches for saddles and their ends with a learned potential, and not DFT (73 atoms): 22 s on one shared H100.", "a run of our DFT code that needed more memory (73 atoms): 8,384 s on 16 vCPUs (Intel Xeon).", "rev-vdW-DF2 search for a saddle and its ends in our DFT code, with the learned potential PET-MAD choosing the steps (73 atoms): 10,499 s on 32 vCPUs (AMD EPYC).", "rev-vdW-DF2 relaxation of a held top in our DFT code, with the learned potential PET-MAD choosing the steps (73 atoms): 785 s on 16 vCPUs (Intel Xeon).", "rev-vdW-DF2 force constants of an adsorbate by finite differences in our DFT code, 2 runs (73 atoms): 651 to 1,111 s each on 16 vCPUs (AMD EPYC)."]}